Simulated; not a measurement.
{"formula": "SrLaGa", "space_group": "Cmcm", "property": "magnetic ground state among collinear orders", "method": {"name": "r²SCAN", "program": "dft", "known_error": "On metals with no moment on V to Ni or in an f shell in our tests, it told rightly whether a magnet has a net moment or is an antiferromagnet in 4 of 7, gave moments to 7 of 18 that have no magnetic order, and made weak magnets' moments several times too large. Its competing phases and elements may have used any of our builds. Put on one zero, their energies agreed within 0.13 meV per atom in nine of ten, but about one magnetic run in fifty ended in another state."}, "notes": ["The moments are spins alone, and a site's is that within a sphere whose radius is about 0.4 of its atom's shortest bond."], "caution": "Some of these results are doubtful; see the notes after them.", "structure": {"cell": {"a": 4.566, "b": 22.749, "c": 4.279}, "sites": [["Sr", "4c", 0, 0.1863, 0.25], ["La", "4c", 0, 0.4306, 0.25], ["Ga", "4c", 0, 0.034, 0.25]], "relaxed_in": "r²SCAN", "starting_structure": "a calculated one from the Alexandria database"}, "values": {"magnetic_order": "antiferromagnetic", "kind_of_order_is_decided_in_this_method": true, "net_moment_μB_per_formula_unit": 0.0, "site_moments_μB": {"Sr": [0.02, -0.02], "La": [0.02, -0.02]}, "list_of_orders": [{"order": "parallel spins", "energy_meV_per_magnetic_atom": 0}, {"order": "spins opposed in all of the La–La pairs at 3.81 Å, none at 4.55 Å and none at 8.81 Å", "energy_meV_per_magnetic_atom": 9.3}, {"order": "spins opposed in none of the La–La pairs at 3.81 Å, none at 4.55 Å and all at 8.81 Å", "energy_meV_per_magnetic_atom": 15.4}]}, "ground_state": {"method": "r²SCAN", "program": "dft", "energy_above_hull_meV_per_atom": null}, "notes_on_the_results": {"notes": ["By their coarse meshes of k-points, the list's energies can be several meV off.", "Spins are parallel out to 4.28 Å, and opposed in all of the La–La pairs at 4.57 Å and in all at 5.95 Å. Each spin is spread over several atoms or lies between them. The spin density's absolute value adds up to 0.80 μB per formula unit, and the moments within atomic spheres, without their signs, to 0.04. The state that counts as parallel spins has a net moment of 0.88 μB per formula unit. DFT often gives a metal weak moments that the real one lacks, so this one's may not be real.", "This is the lowest state found from 18 collinear starts. The list's distances and energies, per La, are from rougher runs with fewer k-points, on the structure relaxed from parallel spins. The order that ends lowest has none at 3.81 Å, all at 4.55 Å and half at 8.81 Å opposed. With the two compared states relaxed and with the full k-points, this state lies 25 meV per La below parallel spins. Most of the moment lies outside the spheres of the atoms that count as magnetic, so these energies aren't couplings between those atoms' spins. The list leaves out the starts that lost their opposed spins, or that were compared only on other k-points.", "In its magnetic order, a distortion shifts atoms by up to 0.01 Å, which is averaged out in the structure that is given."]}}